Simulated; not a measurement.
{"material": "amorphous Al₀.₇Ta₀.₃O₁.₅₄N₀.₁₇ on GaN", "family": "amorphous insulators on GaN and silicon carbide", "design": {"channel": "GaN", "host": "Al", "guest": "Ta", "share": 0.3, "nitrogen": 0.1}, "what": "one periodic stack of amorphous Al₀.₇Ta₀.₃O₁.₅₄N₀.₁₇ and GaN(0001), with two interfaces", "formula": "Al31Ga120Ta13H18N128O76", "method": "Quenched from the melt with the learned potential PET-MAD, and partly relaxed in r²SCAN with the channel's inner planes held. The barriers use this stack's line-up, HSE06 edges for the channel, and dielectric-dependent PBE0 edges for the vibrating glass. The channel is two mirrored halves, whose backs are capped with hydrogen and face each other across a gap.", "check_against_measurements": {"summary": "Barriers for holes were compared with 18 photoemission values from three groups, mostly of simple oxides on GaN. A change of insulator within one group's values was 0.63 eV off, against 1.03 eV for predicting no change, but among the metal oxides alone it was hardly better than predicting no change. Barriers for electrons failed the same check (1.6 eV off, no better than no change), and oxynitrides, the interface's own dipole and the other properties are unchecked.", "properties": {"barrier for holes": {"bar": "missed, with an error in a change of 0.63 eV, where 0.5 was allowed and predicting no change gives 1.03", "least_change_taken_as_resolved": "0.65 eV"}}, "failed": {"barrier for electrons": "an error in a change of 1.63 eV, against a bar of 0.50 and 1.60 for predicting no change"}}, "known_limit": "Against 12 measured cases on GaN and SiC, ten of this method's conduction edges were within about 0.8 eV, as often high as low. MgO's was about 3 eV too low, and that of an oxide of Al and Ti 1.5 eV too high. So a change in the barrier for electrons between insulators was no better than predicting none.", "caveats": ["By our own rule, a cell is partly crystallised if its cations' strongest Bragg peak is over half a perfect crystal's. Glassy ones have 0.15 to 0.4 of it, and some lie between.", "The hybrid's gaps of these glasses can miss those of real films by about 2 eV either way. Silica's is 9.9 eV against a measured 8.9 (Afanas'ev and Stesmans, 2000), and MgO's barriers on GaN are 2.3 eV for holes and 0.1 for electrons, against a measured 1.2 and 2.8 (Supardan and colleagues, 2019)."], "against_photoemission": "This very pair wasn't compared. In the check's Al₂O₃ on GaN, the insulator's conduction edge over the channel's valence edge is 0.13 eV above the median of 3 series of measurements (whose values span 0.8 eV), and the barrier for holes is within 0.1 eV of the median of 2 series of measurements (whose values span 0.8 eV). Nitrogen moves the valence edge, and this design may miss by another amount.", "quench_ps": 14.1, "partly_crystallised": false, "strongest_bragg_peak_of_the_cations": 0.249, "barriers_ev": {"electrons": 1.862, "holes": 1.056}, "r2scan_gap_at_one_k_point_ev": 2.118, "largest_force_left_ev_angstrom": 0.088, "structure_from_learned_potential": {"lattice_angstrom": [[9.567, 5.524, 0.0], [-9.567, 5.524, 0.0], [0.0, 0.0, 45.822]], "sites_fractional": [["Ga", 0.007, 0.5014, 0.6144], ["Ga", 0.1774, 0.8427, 0.6148], ["Ga", 0.0116, 0.0069, 0.6135], ["Ga", 0.162, 0.3262, 0.6108], ["Ga", 0.3381, 0.6702, 0.6119], ["Ga", 0.3502, 0.1879, 0.616], ["Ga", 0.5111, 0.5062, 0.6131], ["Ga", 0.6751, 0.8411, 0.6114], ["Ga", 0.5055, 0.0069, 0.6129], ["Ga", 0.6595, 0.3231, 0.6092], ["Ga", 0.8382, 0.6735, 0.6126], ["Ga", 0.8345, 0.1732, 0.6093], ["N", 0.169, 0.672, 0.6], ["N", 0.3373, 0.0085, 0.6003], ["N", 0.175, 0.168, 0.5974], ["N", 0.336, 0.4999, 0.6009], ["N", 0.5043, 0.836, 0.5985], ["N", 0.5056, 0.3455, 0.5963], ["N", 0.6722, 0.6729, 0.5981], ["N", 0.8431, 0.0075, 0.5984], ["N", 0.6663, 0.1629, 0.5948], ["N", 0.8349, 0.4991, 0.6019], ["N", 0.0076, 0.835, 0.5993], ["N", 0.0033, 0.3411, 0.5964], ["Ga", 0.1664, 0.6678, 0.5564], ["Ga", 0.3338, 0.0019, 0.557], ["Ga", 0.168, 0.1661, 0.5558], ["Ga", 0.334, 0.4996, 0.5565], ["Ga", 0.5009, 0.8343, 0.5559], ["Ga", 0.4989, 0.3339, 0.5549], ["Ga", 0.6669, 0.6669, 0.5556], ["Ga", 0.8353, 0.0011, 0.5558], ["Ga", 0.666, 0.1653, 0.5539], ["Ga", 0.834, 0.4999, 0.5566], ["Ga", 0.0019, 0.8342, 0.5563], ["Ga", 0.0005, 0.3347, 0.5549], ["N", 0.0, 0.5, 0.5417], ["N", 0.1667, 0.8333, 0.5417], ["N", 0.0, 0.0, 0.5417], ["N", 0.1667, 0.3333, 0.5417], ["N", 0.3333, 0.6667, 0.5417], ["N", 0.3333, 0.1667, 0.5417], ["N", 0.5, 0.5, 0.5417], ["N", 0.6667, 0.8333, 0.5417], ["N", 0.5, 0.0, 0.5417], ["N", 0.6667, 0.3333, 0.5417], ["N", 0.8333, 0.6667, 0.5417], ["N", 0.8333, 0.1667, 0.5417], ["Ga", 0.0, 0.5, 0.499], ["Ga", 0.1667, 0.8333, 0.499], ["Ga", 0.0, 0.0, 0.499], ["Ga", 0.1667, 0.3333, 0.499], ["Ga", 0.3333, 0.6667, 0.499], ["Ga", 0.3333, 0.1667, 0.499], ["Ga", 0.5, 0.5, 0.499], ["Ga", 0.6667, 0.8333, 0.499], ["Ga", 0.5, 0.0, 0.499], ["Ga", 0.6667, 0.3333, 0.499], ["Ga", 0.8333, 0.6667, 0.499], ["Ga", 0.8333, 0.1667, 0.499], ["N", 0.1667, 0.6667, 0.485], ["N", 0.3333, 1.0, 0.485], ["N", 0.1667, 0.1667, 0.485], ["N", 0.3333, 0.5, 0.485], ["N", 0.5, 0.8333, 0.485], ["N", 0.5, 0.3333, 0.485], ["N", 0.6667, 0.6667, 0.485], ["N", 0.8333, 1.0, 0.485], ["N", 0.6667, 0.1667, 0.485], ["N", 0.8333, 0.5, 0.485], ["N", 0.0, 0.8333, 0.485], ["N", 1.0, 0.3333, 0.485], ["Ga", 0.1667, 0.6667, 0.4423], ["Ga", 0.3333, 1.0, 0.4423], ["Ga", 0.1667, 0.1667, 0.4423], ["Ga", 0.3333, 0.5, 0.4423], ["Ga", 0.5, 0.8333, 0.4423], ["Ga", 0.5, 0.3333, 0.4423], ["Ga", 0.6667, 0.6667, 0.4423], ["Ga", 0.8333, 1.0, 0.4423], ["Ga", 0.6667, 0.1667, 0.4423], ["Ga", 0.8333, 0.5, 0.4423], ["Ga", 0.0, 0.8333, 0.4423], ["Ga", 1.0, 0.3333, 0.4423], ["N", 0.0, 0.5, 0.4283], ["N", 0.1667, 0.8333, 0.4283], ["N", 0.0, 0.0, 0.4283], ["N", 0.1667, 0.3333, 0.4283], ["N", 0.3333, 0.6667, 0.4283], ["N", 0.3333, 0.1667, 0.4283], ["N", 0.5, 0.5, 0.4283], ["N", 0.6667, 0.8333, 0.4283], ["N", 0.5, 0.0, 0.4283], ["N", 0.6667, 0.3333, 0.4283], ["N", 0.8333, 0.6667, 0.4283], ["N", 0.8333, 0.1667, 0.4283], ["Ga", 0.0, 0.5, 0.3856], ["Ga", 0.1667, 0.8333, 0.3856], ["Ga", 0.0, 0.0, 0.3856], ["Ga", 0.1667, 0.3333, 0.3856], ["Ga", 0.3333, 0.6667, 0.3856], ["Ga", 0.3333, 0.1667, 0.3856], ["Ga", 0.5, 0.5, 0.3856], ["Ga", 0.6667, 0.8333, 0.3856], ["Ga", 0.5, 0.0, 0.3856], ["Ga", 0.6667, 0.3333, 0.3856], ["Ga", 0.8333, 0.6667, 0.3856], ["Ga", 0.8333, 0.1667, 0.3856], ["N", 0.1667, 0.6667, 0.3716], ["N", 0.3333, 1.0, 0.3716], ["N", 0.1667, 0.1667, 0.3716], ["N", 0.3333, 0.5, 0.3716], ["N", 0.5, 0.8333, 0.3716], ["N", 0.5, 0.3333, 0.3716], ["N", 0.6667, 0.6667, 0.3716], ["N", 0.8333, 1.0, 0.3716], ["N", 0.6667, 0.1667, 0.3716], ["N", 0.8333, 0.5, 0.3716], ["N", 0.0, 0.8333, 0.3716], ["N", 1.0, 0.3333, 0.3716], ["H", 0.3333, 1.0, 0.3494], ["H", 0.1667, 0.1667, 0.3494], ["H", 0.3333, 0.5, 0.3494], ["H", 0.5, 0.8333, 0.3494], ["H", 0.6667, 0.6667, 0.3494], ["H", 0.6667, 0.1667, 0.3494], ["H", 0.8333, 0.5, 0.3494], ["H", 0.0, 0.8333, 0.3494], ["H", 1.0, 0.3333, 0.3494], ["Ga", 0.0158, 0.5093, 0.9959], ["Ga", 0.1628, 0.8309, 0.0036], ["Ga", 0.9939, 0.9961, 0.0023], ["Ga", 0.1654, 0.3298, 0.0019], ["Ga", 0.3396, 0.6643, 0.0015], ["Ga", 0.3319, 0.1651, 0.0002], ["Ga", 0.5028, 0.4988, 0.001], ["Ga", 0.6637, 0.8302, 0.0009], ["Ga", 0.506, 0.0052, 0.9986], ["Ga", 0.6723, 0.3416, 0.0011], ["Ga", 0.8419, 0.6741, 0.9979], ["Ga", 0.8362, 0.171, 0.0021], ["N", 0.1745, 0.6673, 0.0146], ["N", 0.3356, 0.9991, 0.0128], ["N", 0.1645, 0.1626, 0.0143], ["N", 0.335, 0.4944, 0.0155], ["N", 0.5007, 0.8374, 0.0137], ["N", 0.5004, 0.3305, 0.014], ["N", 0.6702, 0.6659, 0.0145], ["N", 0.8281, 0.0006, 0.015], ["N", 0.6682, 0.1718, 0.014], ["N", 0.8456, 0.5076, 0.0117], ["N", 0.9974, 0.8356, 0.0164], ["N", 0.0021, 0.3396, 0.0141], ["Ga", 0.167, 0.6652, 0.0568], ["Ga", 0.3343, 0.0001, 0.0564], ["Ga", 0.1664, 0.1661, 0.057], ["Ga", 0.3338, 0.4991, 0.0574], ["Ga", 0.5002, 0.8342, 0.0566], ["Ga", 0.5, 0.3331, 0.0568], ["Ga", 0.6678, 0.6666, 0.0566], ["Ga", 0.8323, 0.9998, 0.0572], ["Ga", 0.6667, 0.1672, 0.0568], ["Ga", 0.8367, 0.5024, 0.0555], ["Ga", 0.9984, 0.833, 0.0578], ["Ga", 0.0004, 0.3354, 0.0566], ["N", 0.0, 0.5, 0.0706], ["N", 0.1667, 0.8333, 0.0706], ["N", 0.0, 0.0, 0.0706], ["N", 0.1667, 0.3333, 0.0706], ["N", 0.3333, 0.6667, 0.0706], ["N", 0.3333, 0.1667, 0.0706], ["N", 0.5, 0.5, 0.0706], ["N", 0.6667, 0.8333, 0.0706], ["N", 0.5, 0.0, 0.0706], ["N", 0.6667, 0.3333, 0.0706], ["N", 0.8333, 0.6667, 0.0706], ["N", 0.8333, 0.1667, 0.0706], ["Ga", 0.0, 0.5, 0.1134], ["Ga", 0.1667, 0.8333, 0.1134], ["Ga", 0.0, 0.0, 0.1134], ["Ga", 0.1667, 0.3333, 0.1134], ["Ga", 0.3333, 0.6667, 0.1134], ["Ga", 0.3333, 0.1667, 0.1134], ["Ga", 0.5, 0.5, 0.1134], ["Ga", 0.6667, 0.8333, 0.1134], ["Ga", 0.5, 0.0, 0.1134], ["Ga", 0.6667, 0.3333, 0.1134], ["Ga", 0.8333, 0.6667, 0.1134], ["Ga", 0.8333, 0.1667, 0.1134], ["N", 0.1667, 0.6667, 0.1273], ["N", 0.3333, 1.0, 0.1273], ["N", 0.1667, 0.1667, 0.1273], ["N", 0.3333, 0.5, 0.1273], ["N", 0.5, 0.8333, 0.1273], ["N", 0.5, 0.3333, 0.1273], ["N", 0.6667, 0.6667, 0.1273], ["N", 0.8333, 1.0, 0.1273], ["N", 0.6667, 0.1667, 0.1273], ["N", 0.8333, 0.5, 0.1273], ["N", 0.0, 0.8333, 0.1273], ["N", 1.0, 0.3333, 0.1273], ["Ga", 0.1667, 0.6667, 0.17], ["Ga", 0.3333, 1.0, 0.17], ["Ga", 0.1667, 0.1667, 0.17], ["Ga", 0.3333, 0.5, 0.17], ["Ga", 0.5, 0.8333, 0.17], ["Ga", 0.5, 0.3333, 0.17], ["Ga", 0.6667, 0.6667, 0.17], ["Ga", 0.8333, 1.0, 0.17], ["Ga", 0.6667, 0.1667, 0.17], ["Ga", 0.8333, 0.5, 0.17], ["Ga", 0.0, 0.8333, 0.17], ["Ga", 1.0, 0.3333, 0.17], ["N", 0.0, 0.5, 0.184], ["N", 0.1667, 0.8333, 0.184], ["N", 0.0, 0.0, 0.184], ["N", 0.1667, 0.3333, 0.184], ["N", 0.3333, 0.6667, 0.184], ["N", 0.3333, 0.1667, 0.184], ["N", 0.5, 0.5, 0.184], ["N", 0.6667, 0.8333, 0.184], ["N", 0.5, 0.0, 0.184], ["N", 0.6667, 0.3333, 0.184], ["N", 0.8333, 0.6667, 0.184], ["N", 0.8333, 0.1667, 0.184], ["Ga", 0.0, 0.5, 0.2267], ["Ga", 0.1667, 0.8333, 0.2267], ["Ga", 0.0, 0.0, 0.2267], ["Ga", 0.1667, 0.3333, 0.2267], ["Ga", 0.3333, 0.6667, 0.2267], ["Ga", 0.3333, 0.1667, 0.2267], ["Ga", 0.5, 0.5, 0.2267], ["Ga", 0.6667, 0.8333, 0.2267], ["Ga", 0.5, 0.0, 0.2267], ["Ga", 0.6667, 0.3333, 0.2267], ["Ga", 0.8333, 0.6667, 0.2267], ["Ga", 0.8333, 0.1667, 0.2267], ["N", 0.1667, 0.6667, 0.2407], ["N", 0.3333, 1.0, 0.2407], ["N", 0.1667, 0.1667, 0.2407], ["N", 0.3333, 0.5, 0.2407], ["N", 0.5, 0.8333, 0.2407], ["N", 0.5, 0.3333, 0.2407], ["N", 0.6667, 0.6667, 0.2407], ["N", 0.8333, 1.0, 0.2407], ["N", 0.6667, 0.1667, 0.2407], ["N", 0.8333, 0.5, 0.2407], ["N", 0.0, 0.8333, 0.2407], ["N", 1.0, 0.3333, 0.2407], ["H", 0.3333, 1.0, 0.2629], ["H", 0.1667, 0.1667, 0.2629], ["H", 0.3333, 0.5, 0.2629], ["H", 0.5, 0.8333, 0.2629], ["H", 0.6667, 0.6667, 0.2629], ["H", 0.6667, 0.1667, 0.2629], ["H", 0.8333, 0.5, 0.2629], ["H", 0.0, 0.8333, 0.2629], ["H", 1.0, 0.3333, 0.2629], ["Al", 0.3387, 0.3978, 0.888], ["O", 0.9963, 0.6507, 0.7511], ["O", 0.4551, 0.7206, 0.756], ["Al", 0.4963, 0.6287, 0.9418], ["O", 0.5035, 0.8444, 0.6965], ["O", 0.8116, 0.9431, 0.6999], ["N", 0.7232, 0.7029, 0.7576], ["O", 0.7058, 0.1009, 0.6939], ["O", 0.5864, 0.9769, 0.8516], ["Ta", 0.844, 0.1253, 0.7279], ["O", 0.0701, 0.7611, 0.9692], ["O", 0.3019, 0.2398, 0.8156], ["Ta", 0.5624, 0.1116, 0.8314], ["Al", 0.0151, 0.5602, 0.7864], ["Ta", 0.9625, 0.6097, 0.8581], ["Al", 0.8519, 0.1141, 0.8216], ["O", 0.3348, 0.5011, 0.9177], ["N", 0.0344, 0.9966, 0.6544], ["O", 0.5491, 0.2134, 0.7947], ["Al", 0.5633, 0.2667, 0.8944], ["Al", 0.1855, 0.7044, 0.7415], ["O", 0.4374, 0.0864, 0.909], ["Ta", 0.4506, 0.3224, 0.7884], ["N", 0.1083, 0.9764, 0.7997], ["O", 0.55, 0.0494, 0.9581], ["O", 0.0934, 0.8162, 0.8584], ["Ta", 0.6166, 0.19, 0.6741], ["O", 0.6493, 0.4489, 0.9056], ["O", 0.7436, 0.5996, 0.7092], ["O", 0.8078, 0.6709, 0.9572], ["O", 0.2069, 0.1018, 0.6975], ["O", 0.041, 0.6322, 0.8206], ["O", 0.0425, 0.4805, 0.6559], ["Al", 0.2057, 0.4793, 0.9449], ["O", 0.3639, 0.0187, 0.833], ["O", 0.3186, 0.2679, 0.6507], ["O", 0.1887, 0.3314, 0.8647], ["Ta", 0.9692, 0.1336, 0.9368], ["O", 0.1025, 0.0702, 0.859], ["Al", 0.1506, 0.1881, 0.6684], ["O", 0.5574, 0.4696, 0.8136], ["N", 0.862, 0.1231, 0.8624], ["O", 0.7698, 0.2262, 0.7449], ["O", 0.3121, 0.8016, 0.933], ["O", 0.4569, 0.3565, 0.7075], ["O", 0.7977, 0.2227, 0.6463], ["O", 0.6899, 0.9546, 0.7496], ["Al", 0.8563, 0.273, 0.8837], ["O", 0.0079, 0.9182, 0.7514], ["Ta", 0.2659, 0.106, 0.9216], ["Al", 0.2026, 0.5464, 0.6764], ["O", 0.0556, 0.2422, 0.645], ["Al", 0.0429, 0.1694, 0.8785], ["N", 0.8347, 0.9736, 0.9141], ["O", 0.1341, 0.3137, 0.962], ["O", 0.5567, 0.8898, 0.9068], ["O", 0.9749, 0.1331, 0.7544], ["O", 0.243, 0.4109, 0.6805], ["Ta", 0.175, 0.9808, 0.8374], ["O", 0.3286, 0.6782, 0.6522], ["O", 0.5571, 0.511, 0.6541], ["N", 0.1301, 0.1601, 0.9144], ["Ta", 0.1227, 0.7315, 0.9325], ["Al", 0.1916, 0.9802, 0.7645], ["O", 0.5196, 0.9773, 0.6532], ["O", 0.6906, 0.7755, 0.8651], ["Al", 0.3648, 0.832, 0.673], ["O", 0.6357, 0.7937, 0.9614], ["O", 0.9755, 0.2558, 0.7003], ["Al", 0.7153, 0.5407, 0.6726], ["Ta", 0.8988, 0.7393, 0.7353], ["Al", 0.4814, 0.5616, 0.829], ["Al", 0.4664, 0.956, 0.9249], ["N", 0.4151, 0.4599, 0.7649], ["O", 0.0218, 0.6286, 0.9001], ["O", 0.52, 0.4941, 0.9606], ["O", 0.6069, 0.2495, 0.8582], ["O", 0.3918, 0.2705, 0.8957], ["O", 0.9417, 0.9726, 0.9632], ["Ta", 0.7015, 0.9337, 0.8799], ["Al", 0.1326, 0.9394, 0.6777], ["O", 0.7118, 0.8585, 0.6512], ["O", 0.3119, 0.1468, 0.9603], ["O", 0.4692, 0.1224, 0.7005], ["O", 0.9798, 0.2741, 0.9087], ["O", 0.3218, 0.1561, 0.7555], ["Ta", 0.6579, 0.8162, 0.7753], ["Al", 0.1937, 0.3087, 0.8261], ["O", 0.1846, 0.5928, 0.7718], ["O", 0.226, 0.8696, 0.6593], ["O", 0.2994, 0.4869, 0.8162], ["O", 0.7961, 0.6078, 0.8604], ["Al", 0.4226, 0.6987, 0.7181], ["O", 0.0833, 0.538, 0.9548], ["Al", 0.6602, 0.6054, 0.8816], ["O", 0.8156, 0.9511, 0.8007], ["Al", 0.8645, 0.8647, 0.6708], ["O", 0.9147, 0.4205, 0.8628], ["O", 0.1488, 0.9095, 0.9193], ["O", 0.9841, 0.8179, 0.6983], ["Al", 0.7107, 0.2937, 0.7723], ["O", 0.8372, 0.1853, 0.9611], ["O", 0.7244, 0.1474, 0.8076], ["Al", 0.3645, 0.1791, 0.7176], ["Al", 0.3452, 0.5821, 0.7815], ["O", 0.0303, 0.1944, 0.8104], ["O", 0.8554, 0.4213, 0.7883], ["O", 0.3542, 0.6182, 0.9635], ["Al", 0.7859, 0.8202, 0.941], ["O", 0.2505, 0.8774, 0.7499], ["O", 0.7112, 0.2326, 0.9083], ["O", 0.5325, 0.2093, 0.6393], ["O", 0.6485, 0.669, 0.9179], ["Al", 0.7034, 0.2122, 0.9464], ["Al", 0.4092, 0.4294, 0.6777], ["Al", 0.6698, 0.5055, 0.9421], ["O", 0.4831, 0.5213, 0.8664], ["Al", 0.9563, 0.2989, 0.665], ["O", 0.5208, 0.7067, 0.8063], ["Al", 0.9946, 0.0432, 0.7842], ["Al", 0.6643, 0.9359, 0.6795], ["N", 0.2456, 0.6693, 0.7072], ["Ta", 0.5623, 0.5146, 0.7371], ["O", 0.8341, 0.6933, 0.6534], ["O", 0.6133, 0.387, 0.7555], ["O", 0.4876, 0.5897, 0.7066], ["O", 0.6861, 0.3567, 0.9598], ["O", 0.7203, 0.3856, 0.6774]]}, "structure_after_r2scan": {"lattice_angstrom": [[9.567, 5.524, 0.0], [-9.567, 5.524, 0.0], [0.0, 0.0, 45.822]], "sites_fractional": [["Ga", 0.0013, 0.4961, 0.6143], ["Ga", 0.1717, 0.8389, 0.6146], ["Ga", 0.0058, 0.0044, 0.614], ["Ga", 0.1582, 0.3216, 0.6101], ["Ga", 0.3332, 0.6674, 0.6116], ["Ga", 0.3422, 0.1829, 0.6167], ["Ga", 0.5062, 0.503, 0.6126], ["Ga", 0.6695, 0.8376, 0.6107], ["Ga", 0.501, 0.0041, 0.613], ["Ga", 0.6539, 0.3184, 0.6094], ["Ga", 0.8331, 0.6692, 0.6124], ["Ga", 0.8315, 0.1703, 0.609], ["N", 0.1635, 0.668, 0.5999], ["N", 0.3328, 0.0048, 0.6004], ["N", 0.1703, 0.163, 0.5971], ["N", 0.3319, 0.4971, 0.6006], ["N", 0.4994, 0.8332, 0.5983], ["N", 0.4997, 0.3404, 0.5966], ["N", 0.6679, 0.6695, 0.5978], ["N", 0.8381, 0.0041, 0.5981], ["N", 0.6624, 0.16, 0.5948], ["N", 0.8298, 0.4951, 0.6019], ["N", 0.0025, 0.8316, 0.5994], ["N", 0.9994, 0.3386, 0.596], ["Ga", 0.1654, 0.6672, 0.5564], ["Ga", 0.3331, 0.0016, 0.5571], ["Ga", 0.1674, 0.1651, 0.5557], ["Ga", 0.3333, 0.4992, 0.5564], ["Ga", 0.5003, 0.8342, 0.5558], ["Ga", 0.4981, 0.3332, 0.5552], ["Ga", 0.6664, 0.6666, 0.5555], ["Ga", 0.8351, 0.0008, 0.5557], ["Ga", 0.6656, 0.165, 0.5539], ["Ga", 0.8334, 0.4993, 0.5567], ["Ga", 0.0013, 0.8339, 0.5565], ["Ga", 1.0, 0.3345, 0.5546], ["N", 0.0, 0.5, 0.5417], ["N", 0.1667, 0.8333, 0.5417], ["N", 0.0, 0.0, 0.5417], ["N", 0.1667, 0.3333, 0.5417], ["N", 0.3333, 0.6667, 0.5417], ["N", 0.3333, 0.1667, 0.5417], ["N", 0.5, 0.5, 0.5417], ["N", 0.6667, 0.8333, 0.5417], ["N", 0.5, 0.0, 0.5417], ["N", 0.6667, 0.3333, 0.5417], ["N", 0.8333, 0.6667, 0.5417], ["N", 0.8333, 0.1667, 0.5417], ["Ga", 0.0, 0.5, 0.499], ["Ga", 0.1667, 0.8333, 0.499], ["Ga", 0.0, 0.0, 0.499], ["Ga", 0.1667, 0.3333, 0.499], ["Ga", 0.3333, 0.6667, 0.499], ["Ga", 0.3333, 0.1667, 0.499], ["Ga", 0.5, 0.5, 0.499], ["Ga", 0.6667, 0.8333, 0.499], ["Ga", 0.5, 0.0, 0.499], ["Ga", 0.6667, 0.3333, 0.499], ["Ga", 0.8333, 0.6667, 0.499], ["Ga", 0.8333, 0.1667, 0.499], ["N", 0.1667, 0.6667, 0.485], ["N", 0.3333, 1.0, 0.485], ["N", 0.1667, 0.1667, 0.485], ["N", 0.3333, 0.5, 0.485], ["N", 0.5, 0.8333, 0.485], ["N", 0.5, 0.3333, 0.485], ["N", 0.6667, 0.6667, 0.485], ["N", 0.8333, 1.0, 0.485], ["N", 0.6667, 0.1667, 0.485], ["N", 0.8333, 0.5, 0.485], ["N", 0.0, 0.8333, 0.485], ["N", 1.0, 0.3333, 0.485], ["Ga", 0.1667, 0.6667, 0.4423], ["Ga", 0.3333, 1.0, 0.4423], ["Ga", 0.1667, 0.1667, 0.4423], ["Ga", 0.3333, 0.5, 0.4423], ["Ga", 0.5, 0.8333, 0.4423], ["Ga", 0.5, 0.3333, 0.4423], ["Ga", 0.6667, 0.6667, 0.4423], ["Ga", 0.8333, 1.0, 0.4423], ["Ga", 0.6667, 0.1667, 0.4423], ["Ga", 0.8333, 0.5, 0.4423], ["Ga", 0.0, 0.8333, 0.4423], ["Ga", 1.0, 0.3333, 0.4423], ["N", 0.0, 0.5, 0.4283], ["N", 0.1667, 0.8333, 0.4283], ["N", 0.0, 0.0, 0.4283], ["N", 0.1667, 0.3333, 0.4283], ["N", 0.3333, 0.6667, 0.4283], ["N", 0.3333, 0.1667, 0.4283], ["N", 0.5, 0.5, 0.4283], ["N", 0.6667, 0.8333, 0.4283], ["N", 0.5, 0.0, 0.4283], ["N", 0.6667, 0.3333, 0.4283], ["N", 0.8333, 0.6667, 0.4283], ["N", 0.8333, 0.1667, 0.4283], ["Ga", 0.0, 0.5, 0.3856], ["Ga", 0.1667, 0.8333, 0.3856], ["Ga", 0.0, 0.0, 0.3856], ["Ga", 0.1667, 0.3333, 0.3856], ["Ga", 0.3333, 0.6667, 0.3856], ["Ga", 0.3333, 0.1667, 0.3856], ["Ga", 0.5, 0.5, 0.3856], ["Ga", 0.6667, 0.8333, 0.3856], ["Ga", 0.5, 0.0, 0.3856], ["Ga", 0.6667, 0.3333, 0.3856], ["Ga", 0.8333, 0.6667, 0.3856], ["Ga", 0.8333, 0.1667, 0.3856], ["N", 0.1667, 0.6667, 0.3716], ["N", 0.3333, 1.0, 0.3716], ["N", 0.1667, 0.1667, 0.3716], ["N", 0.3333, 0.5, 0.3716], ["N", 0.5, 0.8333, 0.3716], ["N", 0.5, 0.3333, 0.3716], ["N", 0.6667, 0.6667, 0.3716], ["N", 0.8333, 1.0, 0.3716], ["N", 0.6667, 0.1667, 0.3716], ["N", 0.8333, 0.5, 0.3716], ["N", 0.0, 0.8333, 0.3716], ["N", 1.0, 0.3333, 0.3716], ["H", 0.3333, 1.0, 0.3494], ["H", 0.1667, 0.1667, 0.3494], ["H", 0.3333, 0.5, 0.3494], ["H", 0.5, 0.8333, 0.3494], ["H", 0.6667, 0.6667, 0.3494], ["H", 0.6667, 0.1667, 0.3494], ["H", 0.8333, 0.5, 0.3494], ["H", 0.0, 0.8333, 0.3494], ["H", 1.0, 0.3333, 0.3494], ["Ga", 0.0148, 0.5092, 0.9954], ["Ga", 0.1615, 0.8302, 0.0031], ["Ga", 0.9932, 0.9967, 0.002], ["Ga", 0.1651, 0.3304, 0.0016], ["Ga", 0.339, 0.6645, 0.0012], ["Ga", 0.3314, 0.1656, 0.0001], ["Ga", 0.5025, 0.499, 0.0007], ["Ga", 0.6634, 0.8302, 0.0004], ["Ga", 0.5054, 0.0054, 0.9984], ["Ga", 0.6716, 0.342, 0.0007], ["Ga", 0.8425, 0.6747, 0.9971], ["Ga", 0.8355, 0.1718, 0.0017], ["N", 0.1738, 0.6671, 0.0144], ["N", 0.3347, 0.9989, 0.0126], ["N", 0.164, 0.1631, 0.0142], ["N", 0.335, 0.4948, 0.0152], ["N", 0.5004, 0.8376, 0.0135], ["N", 0.5, 0.3308, 0.0139], ["N", 0.6704, 0.6663, 0.0142], ["N", 0.8275, 0.0014, 0.0148], ["N", 0.6676, 0.1722, 0.0138], ["N", 0.8449, 0.508, 0.0115], ["N", 0.997, 0.8362, 0.0161], ["N", 0.0017, 0.3398, 0.014], ["Ga", 0.167, 0.6651, 0.0567], ["Ga", 0.3341, 0.9999, 0.0562], ["Ga", 0.1662, 0.1661, 0.0569], ["Ga", 0.3338, 0.4991, 0.0572], ["Ga", 0.5001, 0.8342, 0.0564], ["Ga", 0.5, 0.3333, 0.0567], ["Ga", 0.6679, 0.6667, 0.0563], ["Ga", 0.8321, 0.9998, 0.057], ["Ga", 0.6666, 0.1673, 0.0566], ["Ga", 0.8367, 0.5026, 0.0553], ["Ga", 0.9981, 0.833, 0.0576], ["Ga", 0.0003, 0.3354, 0.0565], ["N", 0.0, 0.5, 0.0706], ["N", 0.1667, 0.8333, 0.0706], ["N", 0.0, 0.0, 0.0706], ["N", 0.1667, 0.3333, 0.0706], ["N", 0.3333, 0.6667, 0.0706], ["N", 0.3333, 0.1667, 0.0706], ["N", 0.5, 0.5, 0.0706], ["N", 0.6667, 0.8333, 0.0706], ["N", 0.5, 0.0, 0.0706], ["N", 0.6667, 0.3333, 0.0706], ["N", 0.8333, 0.6667, 0.0706], ["N", 0.8333, 0.1667, 0.0706], ["Ga", 0.0, 0.5, 0.1134], ["Ga", 0.1667, 0.8333, 0.1134], ["Ga", 0.0, 0.0, 0.1134], ["Ga", 0.1667, 0.3333, 0.1134], ["Ga", 0.3333, 0.6667, 0.1134], ["Ga", 0.3333, 0.1667, 0.1134], ["Ga", 0.5, 0.5, 0.1134], ["Ga", 0.6667, 0.8333, 0.1134], ["Ga", 0.5, 0.0, 0.1134], ["Ga", 0.6667, 0.3333, 0.1134], ["Ga", 0.8333, 0.6667, 0.1134], ["Ga", 0.8333, 0.1667, 0.1134], ["N", 0.1667, 0.6667, 0.1273], ["N", 0.3333, 1.0, 0.1273], ["N", 0.1667, 0.1667, 0.1273], ["N", 0.3333, 0.5, 0.1273], ["N", 0.5, 0.8333, 0.1273], ["N", 0.5, 0.3333, 0.1273], ["N", 0.6667, 0.6667, 0.1273], ["N", 0.8333, 1.0, 0.1273], ["N", 0.6667, 0.1667, 0.1273], ["N", 0.8333, 0.5, 0.1273], ["N", 0.0, 0.8333, 0.1273], ["N", 1.0, 0.3333, 0.1273], ["Ga", 0.1667, 0.6667, 0.17], ["Ga", 0.3333, 1.0, 0.17], ["Ga", 0.1667, 0.1667, 0.17], ["Ga", 0.3333, 0.5, 0.17], ["Ga", 0.5, 0.8333, 0.17], ["Ga", 0.5, 0.3333, 0.17], ["Ga", 0.6667, 0.6667, 0.17], ["Ga", 0.8333, 1.0, 0.17], ["Ga", 0.6667, 0.1667, 0.17], ["Ga", 0.8333, 0.5, 0.17], ["Ga", 0.0, 0.8333, 0.17], ["Ga", 1.0, 0.3333, 0.17], ["N", 0.0, 0.5, 0.184], ["N", 0.1667, 0.8333, 0.184], ["N", 0.0, 0.0, 0.184], ["N", 0.1667, 0.3333, 0.184], ["N", 0.3333, 0.6667, 0.184], ["N", 0.3333, 0.1667, 0.184], ["N", 0.5, 0.5, 0.184], ["N", 0.6667, 0.8333, 0.184], ["N", 0.5, 0.0, 0.184], ["N", 0.6667, 0.3333, 0.184], ["N", 0.8333, 0.6667, 0.184], ["N", 0.8333, 0.1667, 0.184], ["Ga", 0.0, 0.5, 0.2267], ["Ga", 0.1667, 0.8333, 0.2267], ["Ga", 0.0, 0.0, 0.2267], ["Ga", 0.1667, 0.3333, 0.2267], ["Ga", 0.3333, 0.6667, 0.2267], ["Ga", 0.3333, 0.1667, 0.2267], ["Ga", 0.5, 0.5, 0.2267], ["Ga", 0.6667, 0.8333, 0.2267], ["Ga", 0.5, 0.0, 0.2267], ["Ga", 0.6667, 0.3333, 0.2267], ["Ga", 0.8333, 0.6667, 0.2267], ["Ga", 0.8333, 0.1667, 0.2267], ["N", 0.1667, 0.6667, 0.2407], ["N", 0.3333, 1.0, 0.2407], ["N", 0.1667, 0.1667, 0.2407], ["N", 0.3333, 0.5, 0.2407], ["N", 0.5, 0.8333, 0.2407], ["N", 0.5, 0.3333, 0.2407], ["N", 0.6667, 0.6667, 0.2407], ["N", 0.8333, 1.0, 0.2407], ["N", 0.6667, 0.1667, 0.2407], ["N", 0.8333, 0.5, 0.2407], ["N", 0.0, 0.8333, 0.2407], ["N", 1.0, 0.3333, 0.2407], ["H", 0.3333, 1.0, 0.2629], ["H", 0.1667, 0.1667, 0.2629], ["H", 0.3333, 0.5, 0.2629], ["H", 0.5, 0.8333, 0.2629], ["H", 0.6667, 0.6667, 0.2629], ["H", 0.6667, 0.1667, 0.2629], ["H", 0.8333, 0.5, 0.2629], ["H", 0.0, 0.8333, 0.2629], ["H", 1.0, 0.3333, 0.2629], ["Al", 0.3338, 0.3951, 0.8874], ["O", 0.9829, 0.6333, 0.7499], ["O", 0.4434, 0.7049, 0.7555], ["Al", 0.4937, 0.627, 0.9415], ["O", 0.4917, 0.8389, 0.6971], ["O", 0.7889, 0.917, 0.7002], ["N", 0.7075, 0.6882, 0.7571], ["O", 0.7046, 0.0947, 0.6934], ["O", 0.5874, 0.9709, 0.8493], ["Ta", 0.8376, 0.0972, 0.7268], ["O", 0.0653, 0.7579, 0.9691], ["O", 0.2937, 0.2182, 0.8159], ["Ta", 0.5523, 0.1025, 0.8306], ["Al", 0.0024, 0.5482, 0.7854], ["Ta", 0.9578, 0.6098, 0.8572], ["Al", 0.8447, 0.0974, 0.8214], ["O", 0.331, 0.4985, 0.9172], ["N", 0.0185, 0.9847, 0.6549], ["O", 0.5481, 0.1986, 0.7929], ["Al", 0.5592, 0.2651, 0.8938], ["Al", 0.1712, 0.6899, 0.7408], ["O", 0.4345, 0.0859, 0.9088], ["Ta", 0.4434, 0.3093, 0.7864], ["N", 0.097, 0.9586, 0.7994], ["O", 0.5476, 0.0489, 0.9577], ["O", 0.0935, 0.8146, 0.8575], ["Ta", 0.6103, 0.1829, 0.6743], ["O", 0.644, 0.447, 0.905], ["O", 0.7258, 0.5884, 0.7087], ["O", 0.8046, 0.6702, 0.9563], ["O", 0.1926, 0.088, 0.6985], ["O", 0.0254, 0.6259, 0.819], ["O", 0.0309, 0.4668, 0.656], ["Al", 0.2039, 0.4791, 0.9446], ["O", 0.3577, 0.005, 0.8321], ["O", 0.2982, 0.2516, 0.6517], ["O", 0.1841, 0.323, 0.8642], ["Ta", 0.9665, 0.1323, 0.9366], ["O", 0.087, 0.061, 0.8578], ["Al", 0.1236, 0.1764, 0.671], ["O", 0.5445, 0.4527, 0.8127], ["N", 0.8572, 0.1206, 0.862], ["O", 0.7776, 0.2111, 0.7442], ["O", 0.308, 0.7988, 0.9321], ["O", 0.4381, 0.3443, 0.7067], ["O", 0.7906, 0.2149, 0.6462], ["O", 0.6814, 0.9403, 0.7492], ["Al", 0.8534, 0.2716, 0.8831], ["O", 0.9921, 0.8972, 0.752], ["Ta", 0.2653, 0.1073, 0.9216], ["Al", 0.1936, 0.5415, 0.6754], ["O", 0.0455, 0.2304, 0.6422], ["Al", 0.0371, 0.1643, 0.8785], ["N", 0.8316, 0.9734, 0.9138], ["O", 0.1334, 0.3135, 0.9618], ["O", 0.5541, 0.8931, 0.906], ["O", 0.9702, 0.1132, 0.7533], ["O", 0.2283, 0.4037, 0.679], ["Ta", 0.1715, 0.9811, 0.8364], ["O", 0.3185, 0.6752, 0.6517], ["O", 0.5422, 0.4977, 0.6536], ["N", 0.126, 0.1559, 0.9141], ["Ta", 0.1186, 0.7313, 0.932], ["Al", 0.1786, 0.9634, 0.7639], ["O", 0.5135, 0.9699, 0.6534], ["O", 0.6894, 0.7753, 0.8647], ["Al", 0.3536, 0.8264, 0.6735], ["O", 0.633, 0.7926, 0.961], ["O", 0.9796, 0.204, 0.6954], ["Al", 0.6997, 0.5295, 0.6724], ["Ta", 0.8833, 0.7214, 0.7345], ["Al", 0.468, 0.5443, 0.828], ["Al", 0.4616, 0.9545, 0.9248], ["N", 0.3922, 0.4403, 0.7647], ["O", 0.0148, 0.6297, 0.9002], ["O", 0.5184, 0.4936, 0.9602], ["O", 0.5966, 0.2401, 0.8574], ["O", 0.3869, 0.2679, 0.8947], ["O", 0.9378, 0.9719, 0.9629], ["Ta", 0.6976, 0.9317, 0.8793], ["Al", 0.1194, 0.9301, 0.6779], ["O", 0.7005, 0.8513, 0.6505], ["O", 0.3129, 0.1497, 0.9602], ["O", 0.4613, 0.1136, 0.7004], ["O", 0.9762, 0.269, 0.9079], ["O", 0.3089, 0.1399, 0.7554], ["Ta", 0.6437, 0.7998, 0.7754], ["Al", 0.1855, 0.2891, 0.8256], ["O", 0.1712, 0.5783, 0.7712], ["O", 0.2171, 0.8646, 0.6592], ["O", 0.2866, 0.4681, 0.8156], ["O", 0.7909, 0.6064, 0.8598], ["Al", 0.4101, 0.69, 0.7176], ["O", 0.0806, 0.5356, 0.9544], ["Al", 0.6551, 0.6042, 0.881], ["O", 0.8051, 0.9353, 0.8005], ["Al", 0.8482, 0.8498, 0.6704], ["O", 0.9123, 0.4211, 0.8629], ["O", 0.1482, 0.9104, 0.9193], ["O", 0.9719, 0.8025, 0.6983], ["Al", 0.7211, 0.2486, 0.7769], ["O", 0.8355, 0.1878, 0.9608], ["O", 0.7219, 0.135, 0.8058], ["Al", 0.3533, 0.1678, 0.7175], ["Al", 0.3289, 0.5637, 0.7808], ["O", 0.0212, 0.1783, 0.8093], ["O", 0.8453, 0.407, 0.7872], ["O", 0.3524, 0.6173, 0.9632], ["Al", 0.7823, 0.8194, 0.9404], ["O", 0.2384, 0.8625, 0.7491], ["O", 0.7088, 0.2329, 0.9077], ["O", 0.5264, 0.2018, 0.6394], ["O", 0.6439, 0.6685, 0.9172], ["Al", 0.7008, 0.2122, 0.9458], ["Al", 0.3903, 0.4123, 0.6764], ["Al", 0.6673, 0.5041, 0.9415], ["O", 0.4782, 0.5178, 0.8657], ["Al", 0.9502, 0.2828, 0.6643], ["O", 0.5073, 0.691, 0.8062], ["Al", 0.9826, 0.023, 0.784], ["Al", 0.6488, 0.926, 0.6785], ["N", 0.2338, 0.6604, 0.7063], ["Ta", 0.5401, 0.5041, 0.7365], ["O", 0.8188, 0.6817, 0.6531], ["O", 0.5836, 0.3734, 0.7534], ["O", 0.469, 0.5781, 0.7051], ["O", 0.6842, 0.3567, 0.9593], ["O", 0.7112, 0.3781, 0.6773]]}, "definitions": "The barrier for holes is the channel's valence edge less the insulator's, and that for electrons is the insulator's conduction edge less the channel's. By our own rule, the glass's valence edge passes over one filled level for every 20 anions, which in oxides usually puts it 0.2 to 0.7 eV under the highest, and with nitrogen can put it further. Its conduction edge passes over up to as many empty levels that are spread over fewer than ten atoms.", "run_times": ["r²SCAN and HSE06 on the channel's crystal (4 atoms): 11 s on 16 vCPUs (Intel Xeon).", "melt, quench and vibrations of the glass with PET-MAD, 6 runs (117 atoms): 2,170 to 2,951 s each on 4 vCPUs (AMD EPYC).", "r²SCAN relaxation of the glass in the DFT code, 6 runs (117 atoms): 241 to 539 s each on 16 vCPUs (AMD EPYC, Intel Xeon).", "levels of the glass in the DFT code, once with HSE06 and twice with dielectric-dependent PBE0, 6 runs (117 atoms): 189 to 455 s each on 16 vCPUs (AMD EPYC).", "melt and quench of the insulator on the channel with PET-MAD, 10 runs (296 atoms): 775 to 1,943 s each on 16 vCPUs (AMD EPYC, Intel Xeon).", "r²SCAN relaxation of the stack in the DFT code, 10 runs (386 atoms): 310 to 658 s each on 16 vCPUs (AMD EPYC, Intel Xeon)."]}